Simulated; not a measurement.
{"material": "amorphous Ge₃₀As₂₅Se₄₅", "nominal_atomic_percent": {"As": 25.0, "Ge": 30.0, "Se": 45.0}, "how_its_cells_were_made": "A learned potential (a NEP) cooled 6 melts of about 100 atoms (starting temperature 1200 K) at 0.7 K/ps, under 0.3 GPa, and another, PET-MAD, annealed them. VASP, in r²SCAN+rVV10 without spin, then relaxed each glass's atoms and volume at 0 K. The melts were cooled under a load, which was chosen to bring six trial glasses near their measured densities. So fast a quench leaves more disorder than a real glass has, and the composition may really crystallise or unmix.", "cell": "Number 3 of 6. One cell's values scatter about the glass's.", "atoms_in_the_cell": {"As": 24, "Ge": 29, "Se": 44}, "structure": {"method": "A learned potential's quench, last relaxed in r²SCAN+rVV10 by our DFT code.", "cubic_cell_side_angstrom": 13.853, "positions_angstrom": {"As": [[4.52, 9.88, 1.16], [3.69, 2.03, 1.59], [5.45, 0.58, 4.48], [1.52, 0.85, 11.13], [1.99, 3.16, 12.05], [3.47, 10.68, 5.46], [2.72, 4.17, 9.89], [9.47, 1.34, 4.33], [0.65, 0.77, 2.44], [2.64, 6.64, 3.5], [6.27, 5.7, 8.87], [10.77, 4.37, 1.8], [7.8, 8.05, 2.63], [5.41, 8.56, 3.07], [13.16, 7.09, 1.54], [9.19, 5.07, 12.1], [9.89, 9.61, 9.75], [11.23, 6.43, 12.36], [0.59, 3.82, 0.92], [13.02, 4.93, 2.66], [2.8, 4.31, 1.94], [5.82, 10.26, 4.82], [10.74, 6.75, 0.94], [2.0, 4.32, 4.34]], "Ge": [[9.9, 8.46, 11.93], [1.5, 11.78, 10.38], [2.33, 8.42, 5.28], [7.77, 13.55, 4.77], [11.49, 5.48, 7.7], [5.86, 2.34, 2.72], [10.07, 12.53, 7.13], [5.63, 1.63, 10.06], [0.22, 11.3, 0.11], [6.34, 4.82, 3.35], [8.78, 12.82, 10.49], [2.75, 8.96, 12.46], [6.81, 12.77, 1.73], [12.96, 5.91, 5.16], [11.09, 13.38, 3.6], [11.81, 2.53, 9.47], [1.33, 9.22, 9.31], [12.92, 10.24, 6.9], [4.71, 8.65, 7.9], [8.34, 1.86, 12.15], [0.98, 11.12, 3.2], [4.14, 2.61, 13.11], [8.14, 9.26, 0.46], [8.59, 5.67, 9.74], [4.71, 6.03, 4.88], [10.08, 4.98, 4.14], [1.81, 13.47, 6.44], [5.13, 4.06, 10.32], [2.33, 1.88, 9.0]], "Se": [[10.64, 10.42, 6.19], [10.98, 0.66, 6.13], [6.46, 11.08, 13.85], [1.62, 13.17, 0.68], [12.66, 11.05, 1.98], [13.01, 8.53, 8.52], [5.43, 7.7, 9.94], [3.92, 3.74, 5.63], [3.95, 10.91, 7.8], [12.2, 1.17, 2.07], [0.03, 9.28, 4.89], [7.72, 10.74, 10.13], [7.42, 5.96, 1.48], [13.72, 12.3, 7.67], [5.52, 4.49, 12.63], [7.71, 12.49, 6.88], [10.87, 12.86, 9.35], [3.53, 10.99, 11.61], [9.21, 13.44, 12.69], [10.24, 10.09, 13.67], [13.06, 0.96, 11.1], [7.56, 1.19, 1.39], [8.37, 11.76, 3.17], [7.61, 7.92, 12.45], [1.61, 7.51, 10.99], [0.84, 1.78, 7.17], [4.7, 12.83, 2.86], [10.95, 7.19, 4.42], [7.95, 4.64, 5.13], [0.48, 5.91, 13.58], [10.54, 3.09, 11.8], [2.59, 7.48, 7.49], [13.09, 4.6, 9.33], [5.06, 0.61, 12.14], [4.35, 0.75, 8.28], [6.53, 8.56, 6.41], [1.41, 9.28, 0.53], [9.46, 4.07, 8.26], [9.34, 7.65, 8.54], [4.52, 7.9, 13.69], [0.26, 13.22, 4.44], [11.66, 3.79, 5.56], [7.95, 1.1, 9.58], [13.3, 11.2, 11.76]]}}, "density": {"method": "The volume that VASP's r²SCAN+rVV10 gave after the learned potential's quench.", "known_error": "It was about 4% under the measured density in 32 chalcogenide glasses and films.", "g_per_cm3": 4.61}, "thermal_conductivity": {"method": "Calculated by the harmonic theory of Allen and Feldman, in r²SCAN+rVV10 without spin, by our plane-wave PAW DFT code. That relaxed the cell's atoms again at its volume, to 0.003 eV/Å, and found its force constants by perturbation theory, at 300 eV and Γ. They were interpolated to 4×4×4 wavevectors, with the long-ranged forces of the Born charges. A mode's diffusivity sums its couplings to the others by the heat flux, and we gave that sum's delta function a Gaussian's standard deviation of 0.43 meV, which is four spacings of the lower half of the modes. The modes have Bose–Einstein statistics, and the structure is frozen at every temperature. Anharmonicity, the long free paths of sound waves, any electrons' heat and a film's interfaces are left out.", "known_error": "It usually reads low, and it failed its check on changes. For about 35 chalcogenide glasses and films at room temperature, it gave a median of about 0.75 of the measured value, and 0.6 to 1.15 for eight in ten. Most bulk selenides read about 0.7, as did Ge₂Sb₂Te₅, the best-measured film, while one laboratory's films and two Te-rich glasses mostly read high. It followed the changes among bulk Ge–Ga–Se glasses, but among like tellurides it did worse than assuming none. Other temperatures are unchecked, and many such glasses soften or crystallise below 600 K.", "at_300_k_w_per_m_k": 0.166, "along_x_y_and_z_at_300_k_w_per_m_k": [0.169, 0.152, 0.177], "by_temperature_w_per_m_k": {"100 K": 0.148, "150 K": 0.158, "200 K": 0.162, "250 K": 0.165, "300 K": 0.166, "400 K": 0.167, "500 K": 0.168, "600 K": 0.168}}, "dielectric_response": {"method": "Perturbation theory in r²SCAN+rVV10 by our DFT code, on one shifted k-point, with the ions' part from the harmonic modes at Γ. One soft mode can dominate that part in a cell.", "known_error": "These weren't checked against measurements, and defect levels in a quenched cell's gap can inflate them. In 99 chalcogenide cells the electronic constant was a median 6% above that of a method in VASP, and the static one 9%. In this cell, the program warned that the k-points may be too few for this response.", "electronic_dielectric_constant": 9.94, "static_dielectric_constant": 16.2, "mean_born_charges_e": {"As": 0.34, "Ge": 2.1, "Se": -1.56}}, "run_times": ["r²SCAN+rVV10 relaxation, perturbation theory with a field and Allen–Feldman sums in our DFT code (97 atoms): 879 s on 16 vCPUs (AMD EPYC)."]}